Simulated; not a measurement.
{"formula": "ZnCoPu2O8", "space_group": "Cmmm", "property": "orbital make-up of the electronic states", "method": {"name": "r²SCAN+U (U = 2.3 eV on Co and 1 eV on Pu), with Löwdin's projections of the states", "program": "dft", "known_error": "We haven't tested it with a U on an f shell, and without a U another choice of orbitals often changes a share by 10 to 60% of itself, and typically moves a centre by 0.1 eV, or by 0.3 for an early metal's d and 0.7 for a metal's p."}, "notes": ["The DFT code projects the states on free atoms' orbitals, made orthogonal by Löwdin's method, and our own script averages over energy, so counts and shares are approximate.", "A shell's centre is the mean energy of the middle 80% of its filled states, over all its element's atoms, and its marks are the means around their 10% and 90% points. Its count includes its share of the bonds, so a formally empty shell has one too.", "What a shell has below the lowest energy that is counted, as in the 2s bands of N, O and F, is left out, so its count can be short.", "In our tests against measurement (in arXiv:1505.05245 and arXiv:2007.11150), r²SCAN put the d states of Zn and Cd 1.6 to 3.2 eV too high.", "Energies are from the valence-band top, and states are counted down to −12 eV, or −17 for Zn 3d. A shell may have gaps between its marks, so its centre is a mean and needn't be a level. Weight in a distant band can pull a mark far out, and the centre too.", "The U lowers the filled states of the shell that it acts on and raises the empty ones, so these figures depend on its size.", "In reality the 5f states of Pu are much changed by spin–orbit coupling and by correlation, which are left out, so their figures are only a rough guide.", "The shares of the highest filled and the lowest empty state are means over any states that are degenerate with them. Those within 0.3 eV can differ, since a flatter band nearby can outweigh that state.", "The rest of the states lies in shells that aren't named, such as most elements' outer s, or in no orbital, as between the atoms. Most metals' empty p shells aren't projected on, so their neighbours' counts and shares take in part of that weight.", "The d shell of Pu is wide enough to take in part of the neighbours' states, so its weight in the filled states can be too high.", "The remaining notes are on the crystal's structure and ground state.", "In our tests on oxides, the gap in r²SCAN with a U missed measured ones by 0.5 eV on average, and was about as often too wide as too narrow.", "r²SCAN+U can choose the wrong magnetic order, or give one to a crystal that really has none."], "caution": "The crystal's structure or ground state is in some doubt; see the notes after the results.", "structure": {"cell": {"a": 6.49, "b": 6.47, "c": 6.991}, "sites": [["Zn", "2a", 0, 0, 0], ["Co", "2d", 0, 0, 0.5], ["Pu", "4l", 0, 0.5, 0.2505], ["O", "4i", 0, 0.2987, 0], ["O", "4j", 0, 0.2993, 0.5], ["O", "8o", 0.2081, 0, 0.2531]], "relaxed_in": "r²SCAN+U (U = 2.3 eV on Co and 1 eV on Pu)", "starting_structure": "a calculated one from the Alexandria database"}, "values": {"filled_shells": {"Zn 3d": {"electrons_per_atom": 9.9, "centre_eV": -5.12, "lower_mark_eV": -5.8, "upper_mark_eV": -3.0}, "Co 3d": {"electrons_per_atom": 7.1, "centre_eV": -2.88, "lower_mark_eV": -5.3, "upper_mark_eV": -0.6}, "Pu 6d": {"electrons_per_atom": 1.5, "centre_eV": -4.05, "lower_mark_eV": -5.7, "upper_mark_eV": -2.0}, "Pu 5f": {"electrons_per_atom": 4.7, "centre_eV": -2.12, "lower_mark_eV": -4.0, "upper_mark_eV": -0.6}, "O 2p": {"electrons_per_atom": 4.6, "centre_eV": -3.04, "lower_mark_eV": -5.3, "upper_mark_eV": -1.1}}, "shares_within_0.3_eV_of_the_valence_band_top_percent": {"O 2p": 39, "Pu 5f": 33, "Co 3d": 22, "Zn 3d": 2, "Pu 6d": 1, "the rest": 3}, "shares_within_0.3_eV_of_the_conduction_band_bottom_percent": {"Pu 5f": 76, "O 2p": 19, "Co 3d": 1, "Pu 6d": 1, "the rest": 3}, "shares_of_the_highest_filled_state_percent": {"O 2p": 35, "Co 3d": 31, "Pu 5f": 30, "Pu 6d": 2, "the rest": 3}, "shares_of_the_lowest_empty_state_percent": {"Pu 5f": 81, "O 2p": 12, "Co 3d": 3, "Pu 6d": 1, "the rest": 2}}, "ground_state": {"method": "r²SCAN+U", "program": "dft", "energy_above_hull_meV_per_atom": 166, "magnetic_order": "antiferromagnetic"}, "notes_on_the_results": {"notes": ["The remaining notes are on the crystal's structure and ground state.", "The ground state's moments on plutonium are the spins alone, without the orbital moments that spin–orbit coupling brings. The real moments on plutonium, and their order, may be quite different, or they may vanish.", "An order of the f orbitals strains the crystal by up to 0.9% and shifts atoms by up to 0.06 Å, which is averaged out in the structure that is given.", "The electrons with a U may settle in several states, and this is the lowest that a search found in this cell."]}, "run_times": {"this_property": ["r²SCAN+U single point with density of states (24 atoms, 5×5×5 k-mesh, 648-point k-mesh for the density of states, spin-polarised): 2.7 min on 16 vCPUs (Intel Xeon)."]}}